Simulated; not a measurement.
{"formula": "Pd3Ag5Au2", "space_group": "P-1", "property": "plasma frequency and Fermi velocity", "method": {"name": "r²SCAN", "program": "The DFT code and BoltzTraP2 26.3.1", "known_error": "In our tests on 28 metals, its plasma frequencies missed the measured ones by 13% in the median and were mostly too high, most of all in the magnets Fe and FeSn, at 1.7 and 2.6 times the measured."}, "notes": ["The sums over the Fermi surface are at 300 K, without spin–orbit coupling. The plasma frequency is Drude's, unscreened. All electrons are taken to have one mean free path λ, which isn't calculated. Correlations that make electrons heavier are left out."], "caution": "Some of these results are doubtful; see the notes after them.", "values": {"plasma_frequency_eV": 5.65, "rms_fermi_velocity_1e5_m_per_s": 8.47, "resistivity_times_mean_free_path_1e-16_ohm_m2": 13.7, "lowest_plasma_frequency_eV": 5.32, "highest_plasma_frequency_eV": 5.93, "resistivity_times_mean_free_path_along_best_axis_1e-16_ohm_m2": 12.6, "resistivity_times_mean_free_path_along_worst_axis_1e-16_ohm_m2": 15.0}, "structure": {"cell": {"a": 7.556, "b": 7.559, "c": 7.554, "alpha": 106.38, "beta": 115.07, "gamma": 106.94}, "sites": [["Pd", "2i", 0.0214, 0.4474, 0.1725], ["Pd", "2i", 0.2248, 0.049, 0.5751], ["Pd", "2i", 0.4277, 0.6526, 0.977], ["Ag", "2i", 0.0756, 0.3501, 0.5286], ["Ag", "2i", 0.1256, 0.2522, 0.8731], ["Ag", "2i", 0.174, 0.151, 0.2273], ["Ag", "2i", 0.3228, 0.8471, 0.2727], ["Ag", "2i", 0.3729, 0.7473, 0.6214], ["Au", "2i", 0.2744, 0.9479, 0.922], ["Au", "2i", 0.4735, 0.5507, 0.3196]], "relaxed_in": "r²SCAN", "starting_structure": "a calculated one from the Alexandria database"}, "ground_state": {"method": "r²SCAN", "program": "dft", "energy_above_hull_meV_per_atom": 9, "magnetic_order": "none"}, "notes_on_the_results": {"notes": ["The plasma frequency is 5.93 eV at 16° from [110], 5.68 at 12° from [1−1−1] and 5.32 at 18° from [101], with a root mean square of 5.65. On their own k-mesh, these sums have 0.28 states per eV and atom at the Fermi level.", "The resistivity times λ is 12.6 × 10⁻¹⁶ Ω m² at 11° from [110], 13.7 at 16° from [1−1−1] and 15.0 at 20° from the normal to the ab plane, with a harmonic mean of 13.7.", "A check of the slopes at some points suggests that the interpolation makes the plasma frequency about 4% too low."]}, "run_times": {"this_property": ["r²SCAN single point with band energies, 59 runs (20 atoms, 150 k-points): from 59 s to 3.0 min (both of those: bands at 529 k-points) on 16 vCPUs (Intel Xeon), summing to 1.9 h.", "BoltzTraP2, band interpolation and Boltzmann transport, 4 runs (20 atoms, 9 bands): from 7 s (112 irreducible k-points) to 36 s (2,457 irreducible k-points) on 4 vCPUs (AMD EPYC), summing to 67 s.", "BoltzTraP2, band interpolation and Boltzmann transport, 2 runs (20 atoms, 9 bands): 2.2 min (7,501 irreducible k-points) and 15 min (15,874 irreducible k-points) on 32 vCPUs.", "Together these used 40 vCPU-hours."]}}